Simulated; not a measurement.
{"formula": "Zr3Co8Zn", "space_group": "R3m", "property": "relaxed structure and formation energy", "method": {"name": "r²SCAN", "program": "dft", "known_error": "On magnetic metals in our tests, it missed measured formation enthalpies by 0.08 eV per atom and volumes by 2% on average. Its competing phases and elements may have used any of our builds. Put on one zero, their energies agreed within 0.13 meV per atom in nine of ten, but about one magnetic run in fifty ended in another state."}, "notes": ["A learned potential took the relaxation's first steps, and DFT finished it. No distortion of lower symmetry was looked for, except any that an order of spins or orbitals brings, so the crystal may be unstable against one.", "The hull is built from a list of measured and predicted phases of these elements, in the same method. Most of those were relaxed by a learned potential and then loosely by DFT, which in a few left the potential's cell as it was.", "In our tests the cohesive energies of 22 transition metals missed by 0.4 eV per atom on average, and a compound carries its elements' errors in proportion.", "The states at the Fermi level are averaged over about 0.1 eV.", "A label such as Zr1 counts that element's sites, in the structure's order.", "The formation energy is relative to ω-Zr (lower in r²SCAN than its usual form), ferromagnetic fcc Co (lower in r²SCAN than its usual form) and hcp Zn.", "Our list of phases has no other structure of this formula, so none was compared.", "r²SCAN puts the magnetic metals Cr, Fe and Co too low in energy beside many of their compounds, so one that has been made can seem unstable, most of all where that element is among its competing phases. In our tests, the formation energies of CoSb, Co₂P, Zr₂Co, HfCo₂, FeGe, FeSi and Cr₃Si lay about 0.1 to 0.2 eV per atom above measured ones, but those of Pt's alloys with Cr or Fe (CrPt₃, FePt, FePt₃ and Fe₃Pt) lay about as far below.", "r²SCAN can give a metal moments that are too large, or that the real one lacks, and can choose the wrong order."], "structure": {"cell": {"a": 4.848, "c": 23.811}, "sites": [["Zr", "3a", 0, 0, 0], ["Zr", "3a", 0, 0, 0.1283], ["Zr", "3a", 0, 0, 0.5125], ["Co", "3a", 0, 0, 0.3176], ["Co", "3a", 0, 0, 0.8174], ["Co", "9b", 0.1664, 0.8336, 0.4002], ["Co", "9b", 0.1657, 0.8343, 0.9011], ["Zn", "3a", 0, 0, 0.6336]], "relaxed_in": "r²SCAN", "before_relaxation": {"source": "a calculated one from the Open Quantum Materials Database", "space_group": "R3m", "cell": {"a": 4.823, "c": 23.721}, "sites": [["Zr", "3a", 0, 0, 0], ["Zr", "3a", 0, 0, 0.1279], ["Zr", "3a", 0, 0, 0.5124], ["Co", "3a", 0, 0, 0.3175], ["Co", "3a", 0, 0, 0.8177], ["Co", "9b", 0.1677, 0.8323, 0.4007], ["Co", "9b", 0.1678, 0.8322, 0.9014], ["Zn", "3a", 0, 0, 0.6335]]}}, "values": {"formation_energy_eV_per_atom": -0.201, "energy_above_hull_meV_per_atom": 29, "cohesive_energy_eV_per_atom": 4.9, "band_gap_eV": 0.0, "states_at_fermi_level_per_eV_per_atom": 1.02, "unenhanced_sommerfeld_coefficient_mJ_per_K2_per_mol_of_atoms": 2.4, "density_g_per_cm3": 8.33, "volume_Å3_per_atom": 13.46, "magnetic_order": "ferromagnetic", "kind_of_order_is_decided_in_this_method": true, "net_moment_μB_per_formula_unit": 9.3, "dimensions_of_bonding": 3, "is_polar": true, "nearest_neighbours_Å": {"Co–Co": 2.41, "Zr–Co": 2.74, "Co–Zn": 2.76}, "neighbours": {"Zr1": "12 Co (3 at 2.74, 3 at 2.82 and 6 at 2.90 Å), 3 Zn at 2.91 Å and 1 Zr at 3.06 Å", "Zr2": "12 Co (6 at 2.83, 3 at 2.85 and 3 at 2.89 Å) and 4 Zr (3 at 3.05 and 1 at 3.06 Å)", "Zr3": "12 Co (6 at 2.76, 3 at 2.88 and 3 at 3.02 Å), 1 Zn at 2.88 Å and 3 Zr at 3.05 Å", "Co1": "6 Co (3 at 2.41 and 3 at 2.43 Å), 3 Zr at 2.82 Å and 3 Zn at 2.83 Å [icosahedron]", "Co2": "6 Co (3 at 2.43 and 3 at 2.44 Å) and 6 Zr (3 at 2.85 and 3 at 2.88 Å) [icosahedron]", "Co3": "6 Co at 2.41 to 2.44 Å, 1 Zn at 2.76 Å and 5 Zr (2 at 2.83, 2 at 2.90 and 1 at 3.02 Å) [icosahedron]", "Co4": "6 Co (2 at 2.41, 2 at 2.43 and 2 at 2.44 Å), 4 Zr (1 at 2.74, 2 at 2.76 and 1 at 2.89 Å) and 2 Zn at 2.89 Å [icosahedron]", "Zn": "12 Co (3 at 2.76, 3 at 2.83 and 6 at 2.89 Å) and 4 Zr (1 at 2.88 and 3 at 2.91 Å)"}, "lowest_mixture_of_other_formulas": [{"formula": "Zr6Co23", "space_group": "Fm-3m", "share_of_atoms": 0.782, "formation_energy_eV_per_atom": -0.195, "structure_is_from": "the Materials Project"}, {"formula": "ZrZn2", "space_group": "Fd-3m", "share_of_atoms": 0.125, "formation_energy_eV_per_atom": -0.374, "structure_is_from": "the Materials Project"}, {"formula": "ZrCo", "space_group": "Pm-3m", "share_of_atoms": 0.093, "formation_energy_eV_per_atom": -0.318, "structure_is_from": "the Materials Project"}], "energy_above_that_mixture_meV_per_atom": 29}, "notes_on_the_results": {"notes": ["The relaxed crystal is itself among the listed phases, one from OQMD."]}, "run_times": {"relaxation_and_ground_state": ["The learned potential PET-OMat, first guess at the structure, which DFT may not use (12 atoms): 19 s on 4 vCPUs (AMD EPYC).", "r²SCAN single point, 2 runs (12 atoms, spin-polarised): 53 s (64 k-points) and 1.7 min (256 k-points, light settings) on 4 vCPUs (AMD EPYC).", "r²SCAN relaxation, 8 runs (spin-polarised): from 28 s to 61 s (both of those: 12 atoms, 256 k-points, 7 steps) on 16 vCPUs (AMD EPYC), summing to 5.1 min.", "r²SCAN single point, 10 runs (12 atoms): from 17 s (64 k-points, spin-polarised) to 50 s (256 k-points, spin-polarised, light settings) on 4 vCPUs (AMD EPYC), summing to 6.0 min.", "r²SCAN single point, 16 runs (spin-polarised): from 18 s (24 atoms, 128 k-points, light settings) to 74 s (24 atoms, 392 k-points) on 16 vCPUs (AMD EPYC), summing to 8.6 min.", "r²SCAN single point with band energies (12 atoms, 784 k-points, bands at 154 k-points, spin-polarised): 54 s on 16 vCPUs (AMD EPYC).", "Together these used 4.5 vCPU-hours."]}}